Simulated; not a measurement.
{"formula": "RbNp2Br11", "space_group": "Ibam", "property": "magnetic ground state among collinear orders", "method": {"name": "r²SCAN+U (U = 1 eV on Np)", "program": "dft", "known_error": "Our tests don't give its error for the magnetic order of a compound of Np or Pu, and it can choose the wrong order, or give one to a crystal that really has none."}, "notes": ["The moments are spins alone, and a site's is that within a sphere whose radius is about 0.4 of its atom's shortest bond.", "A label such as Br1 counts that element's sites, in the structure's order.", "The values with spin–orbit coupling rest on a further run, with no atom moved and the spins started along c. All the others leave it out. A small change in an actinide's spin doesn't show that the coupling matters little.", "The moments on neptunium are the spins alone, without the orbital moment, which opposes the spin and is usually as large or larger. The real moments on neptunium, and their order, may be quite different, or they may vanish."], "caution": "Some of these results are doubtful; see the notes after them.", "values": {"magnetic_order": "antiferromagnetic", "kind_of_order_is_decided_in_this_method": true, "net_moment_μB_per_formula_unit": 0.0, "site_moments_μB": {"Np": [2.51, -2.51], "Br1": [0.04, -0.04], "Br2": [0.09, -0.09], "Br3": [0.11, -0.11], "Br4": [0.1, -0.1]}, "with_spin_orbit": {"sizes_of_spin_moments_μB": {"Np": 2.3}}, "without_it_on_the_same_k_points": {"sizes_of_spin_moments_μB": {"Np": 2.51}}, "list_of_orders": [{"order": "the ground state's order (spins opposed in none of the Np–Np pairs at 5.76 Å, all at 6.89 Å and none at 8.02 Å)", "energy_meV_per_magnetic_atom": -6.2}, {"order": "spins opposed in none of the Np–Np pairs at 5.76 Å, none at 6.89 Å and all at 8.02 Å", "energy_meV_per_magnetic_atom": -5.9}, {"order": "spins opposed in all of the Np–Np pairs at 5.76 Å, all at 6.89 Å and none at 8.02 Å", "energy_meV_per_magnetic_atom": -3.4}, {"order": "spins opposed in all of the Np–Np pairs at 5.76 Å, none at 6.89 Å and all at 8.02 Å", "energy_meV_per_magnetic_atom": -2.8}, {"order": "parallel spins", "energy_meV_per_magnetic_atom": 0}]}, "structure": {"cell": {"a": 12.946, "b": 13.187, "c": 14.393}, "sites": [["Rb", "4a", 0, 0, 0.25], ["Np", "8j", 0.1516, 0.3402, 0], ["Br", "4d", 0.5, 0, 0], ["Br", "8j", 0.212, 0.693, 0], ["Br", "16k", 0.0429, 0.2413, 0.1301], ["Br", "16k", 0.2441, 0.0597, 0.3684]], "relaxed_in": "r²SCAN+U (U = 1 eV on Np)", "starting_structure": "a calculated one from the Alexandria database"}, "ground_state": {"method": "r²SCAN+U", "program": "dft", "energy_above_hull_meV_per_atom": 121}, "notes_on_the_results": {"notes": ["By their coarse meshes of k-points, the list's energies can be several meV off.", "Spins are parallel out to 5.76 Å, and opposed in all of the Np–Np pairs at 6.90 Å and in all at 7.07 Å. The spins form (101) layers 1.9 to 2.9 Å apart, two up and two down. The pairs that Br bridges at over 140° are Np–Br–Np at 5.76 Å (180°), all parallel.", "This is the lowest state found from ten collinear starts. The list's distances and energies, per Np, are from rougher runs with fewer k-points, on the structure relaxed from parallel spins. With the two compared states relaxed and with the full k-points, this state lies 6.5 meV per Np below parallel spins. The list leaves out further states, from −2.7 up.", "The electrons with a U may settle in several states, and this is the lowest that a search found in this cell."]}}